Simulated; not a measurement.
{"formula": "MnFeIrSi", "space_group": "F-43m", "property": "orbital make-up of the electronic states", "method": {"name": "r²SCAN, with Löwdin's projections of the states", "program": "our DFT code", "known_error": "In our tests on 61 crystals, our DFT code and VASP agreed within 0.05 eV on a centre and 1 point on a share nine times in ten, but another choice of orbitals often changes a share by 10 to 60% of itself, and typically moves a centre by 0.1 eV, or by 0.3 for an early metal's d and 0.7 for a metal's p."}, "notes": ["Our DFT code projects the states on free atoms' orbitals, made orthogonal by Löwdin's method, and our own script averages over energy, so counts and shares are approximate.", "A shell's centre is the mean energy of the middle 80% of its filled states, over all its element's atoms, and its marks are the means around their 10% and 90% points. Its count includes its share of the bonds, so a formally empty shell has one too.", "Energies are from the Fermi level, and states are counted down to −12 eV, or −17 for Si 3p. A shell may have gaps between its marks, so its centre is a mean and needn't be a level. Weight in a distant band can pull a mark far out, and the centre too.", "Densities of states are of both spins, and are converged to about 5%, except beside narrow peaks and in dips. Those at the Fermi level are averaged over about 0.1 eV, so beside a steep edge they take in its tail.", "The rest of the states lies in shells that aren't named, such as most elements' outer s, or in no orbital, as between the atoms. Most metals' empty p shells aren't projected on, so their neighbours' counts and shares take in part of that weight.", "These states are calculated without spin–orbit coupling, which would split Ir 5d.", "The remaining notes are on the crystal's structure and ground state.", "r²SCAN puts the magnetic metals Cr, Fe and Co too low in energy beside many of their compounds, so one that has been made can seem unstable, most of all where that element is among its competing phases.", "r²SCAN can give a metal moments that are too large, or that the real one lacks, and can choose the wrong order."], "caution": "The crystal's structure or ground state is in some doubt; see the notes after the results.", "values": {"filled_shells": {"Mn 3d": {"electrons_per_atom": 5.7, "centre_eV": -3.04, "lower_mark_eV": -5.6, "upper_mark_eV": -1.1}, "Fe 3d": {"electrons_per_atom": 7.0, "centre_eV": -1.97, "lower_mark_eV": -4.6, "upper_mark_eV": -0.6}, "Ir 5d": {"electrons_per_atom": 8.1, "centre_eV": -4.19, "lower_mark_eV": -6.5, "upper_mark_eV": -1.6}, "Si 3p": {"electrons_per_atom": 3.1, "centre_eV": -5.22, "lower_mark_eV": -7.5, "upper_mark_eV": -1.8}}, "states_at_the_fermi_level_per_eV_per_atom": 0.42, "mean_states_per_eV_per_atom_in_ranges_from_the_fermi_level": {"−1.5 to 0 eV": 0.78, "−0.3 to 0 eV": 0.43, "0 to 0.3 eV": 0.4, "0 to 1.5 eV": 0.49}, "shares_at_the_fermi_level_percent": {"Fe 3d": 42, "Mn 3d": 22, "Ir 5d": 18, "Si 3p": 8, "the rest": 10}, "states_at_the_fermi_level_per_eV_per_atom_of_its_element": {"Mn 3d": 0.38, "Fe 3d": 0.7, "Ir 5d": 0.31, "Si 3p": 0.14}}, "structure": {"cell": {"a": 5.826}, "sites": [["Mn", "4a", 0, 0, 0], ["Fe", "4c", 0.25, 0.25, 0.25], ["Ir", "4d", 0.75, 0.75, 0.75], ["Si", "4b", 0.5, 0.5, 0.5]], "relaxed_in": "r²SCAN", "starting_structure": "a calculated one from the Open Quantum Materials Database"}, "ground_state": {"method": "r²SCAN", "program": "our DFT code", "energy_above_hull_meV_per_atom": 128, "magnetic_order": "antiferromagnetic"}, "notes_on_the_results": {"notes": ["Within 1.5 eV of the Fermi level the density of states, per eV and atom and averaged over about 0.1 eV, is highest (1.46) at −0.95 eV. It stays above half of that from −1.33 to −0.63 eV. Within 1.5 eV of the Fermi level it is lowest (0.19) at the upper end of that range.", "The remaining notes are on the crystal's structure and ground state.", "In its magnetic order, a distortion strains the crystal by up to 0.7% and shifts atoms by up to 0.04 Å, which is averaged out in the structure that is given."]}, "run_times": {"this_property": ["Our DFT code, r²SCAN single point with density of states (8 atoms, 10×10×10 k-mesh, 19×19×19 k-mesh for the density of states, spin-polarised): 68 s on 16 vCPUs (AMD EPYC)."]}}